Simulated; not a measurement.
{"material": "amorphous SiO₂/largely crystalline HfO₂ with an oxide layer of 50% Ac and 50% P", "family": "dipole layers between amorphous silica and largely crystalline hafnia", "design": {"dopant": "P", "codopant": "Ac", "share": 50}, "added_cations_1e14_per_cm2": {"Ac": 3.63, "P": 3.63}, "method": "Learned potentials made this structure. NEP89 quenched the two films, and PET-MAD relaxed them, and then, with every mass set to 25 u, melted the middle of the stack at 5000 K, held it at 3200 K for 4.5 ps, cooled it to 1400 K in 9 ps and then to 100 K, and relaxed it. r²SCAN at 500 eV (PAW, Γ point, dipole correction) then relaxed it for up to 12 steps, towards 0.12 eV/Å. Atoms tagged 0 stayed where the potentials put them, and those tagged 2 moved as one body. The undoped stacks' and crystalline oxides' values were calculated beforehand in the DFT code, with the same PAW files. A threshold shift is the vacuum step of a blank, which is the same stack with a layer of HfO₂, less this stack's. In trials with P alone, no chain of bonds joined the silica to the hafnia in 3 of 16 cells. The shift of such a cell is that of two separate faces with the oxide between them, and not of a bonded gate stack.", "check_against_measurements": "This method missed its check: for six elements, differences between mean shifts were 0.32 V off, where 0.25 was allowed and predicting no change gives 0.44. That supports a large change's direction, and not its size. The other quantities are unchecked. No measured shift was compared for Ac. No measured shift was compared for P.", "limits": "There is no silicon channel, gate metal or fixed charge, and the layer was put at the interface by hand. The potentials have no explicit long-range electrostatics. PET-MAD's energies favour large dipoles more than r²SCAN's do, so it probably exaggerates differences between layers. The slab's free faces can set its gap. The melt's height is fixed by an assumed volume for each oxide, which the added thickness mostly repeats.", "note": "This is one small glass. Its step scatters from glass to glass by 0.6 to 1.2 V, depending on the layer, so only the mean of many is a prediction. A state's shares are as the DFT code divides it among the atoms, and another division would give other shares.", "zero_of_the_shifts": "The blank only adds HfO₂ to HfO₂, which should shift nothing, yet its vacuum step lies 0.26 ± 0.05 V from that of the stack with no layer, for an unknown cause. So the zero of these shifts is unsure by about that much, and those from the blank were mostly more negative than the measured ones.", "threshold_shift_of_all_cells_V": {"mean": -0.328, "standard_error": 0.091, "cells": 127, "mean_from_the_stack_with_no_layer": -0.067}, "r2SCAN": {"vacuum_step_hafnia_less_silica_eV": -0.673, "slab_gap_eV": 4.396, "highest_filled_state_shares": {"O": 0.94, "Si": 0.0, "Hf": 0.06, "Ac": 0.0, "P": 0.0}, "lowest_empty_state_shares": {"O": 0.41, "Si": 0.0, "Hf": 0.58, "Ac": 0.0, "P": 0.0}, "threshold_shift_V": 0.219, "largest_force_left_eV_per_angstrom": 0.087, "dopants": {"Ac": {"effective_coordination_number": 5.72, "oxygen_bond_angstrom": 2.549, "share_of_its_oxygens_on_Si": 0.18, "share_of_its_oxygens_on_Hf": 0.59}, "P": {"effective_coordination_number": 3.82, "oxygen_bond_angstrom": 1.533, "share_of_its_oxygens_on_Si": 0.0, "share_of_its_oxygens_on_Hf": 0.67}}, "Si_O_Si_bridges": 46, "oxygens_on_one_Si": 5, "O_O_bonds": 0}, "structure_from_the_learned_potentials": {"cell_angstrom": [10.5, 10.5, 31.0], "elements": "O O Si Si Si O O O Si O O Si O O Si O Si O Si Si O O O O O Si O Si O O O O Si O Si Si O O Si O O O O Si O O O O O O Si O O Si O O O O O O Si O Si O Si Si O O O Si Si O O O O O O O Hf O O Hf O Hf O Hf Hf O Hf O Hf Hf O O Hf O O O Hf O O O O O O Hf O O Hf O O Hf O O Hf O Hf O Hf O Hf Hf Hf O Hf O Hf O O O Hf O O O O O O O O O Hf O O Hf Ac O Ac O O O P P O O O O P O O P O Ac O O O O Ac O", "tags": "111000111001100110111010000111100000001000100111101011110011111010111000221111211121221112211211222122211221112111112111122122111212121122111112111111111111111111111111", "positions_angstrom": [[4.037, 9.662, 10.758], [9.472, 0.816, 10.914], [1.205, 6.913, 11.334], [5.177, 0.056, 7.218], [10.236, 8.836, 7.604], [8.065, 0.122, 8.917], [2.475, 3.032, 12.583], [1.801, 0.475, 11.019], [6.299, 1.058, 12.732], [1.141, 4.42, 7.998], [4.697, 5.555, 6.037], [1.03, 3.232, 11.948], [7.881, 1.213, 13.018], [2.021, 5.082, 5.633], [1.091, 3.98, 6.431], [1.633, 8.477, 11.298], [4.437, 9.162, 13.734], [6.965, 6.523, 7.181], [9.066, 10.054, 10.025], [4.812, 4.855, 9.863], [1.219, 6.338, 9.832], [5.476, 10.496, 8.781], [8.241, 6.821, 9.593], [4.266, 1.364, 6.819], [8.49, 2.088, 7.188], [3.159, 6.142, 6.163], [2.283, 10.496, 5.847], [4.874, 0.449, 10.179], [0.332, 4.66, 12.176], [1.241, 2.809, 10.343], [4.705, 6.309, 10.674], [9.384, 10.019, 6.808], [2.674, 8.983, 6.361], [4.204, 9.258, 6.939], [2.622, 1.268, 6.831], [8.585, 3.684, 6.844], [8.774, 4.814, 8.025], [2.877, 6.382, 7.75], [2.238, 1.601, 9.917], [6.706, 0.15, 6.612], [2.934, 7.616, 5.479], [1.292, 8.655, 7.193], [0.048, 2.136, 12.794], [8.154, 0.487, 7.339], [1.854, 2.555, 6.253], [8.382, 8.991, 11.052], [3.229, 4.569, 9.577], [5.611, 10.307, 13.536], [5.602, 3.94, 10.982], [9.471, 7.399, 7.411], [5.739, 3.993, 12.627], [7.084, 4.106, 6.254], [7.705, 6.563, 12.093], [9.077, 1.875, 12.074], [6.103, 0.806, 11.156], [4.662, 7.77, 12.914], [10.009, 3.853, 5.998], [5.543, 4.683, 8.401], [3.059, 9.882, 13.124], [10.091, 6.996, 11.683], [8.59, 7.397, 11.054], [7.054, 4.387, 13.456], [2.609, 9.695, 11.522], [2.164, 1.002, 8.391], [4.098, 6.4, 12.193], [2.068, 5.464, 8.814], [8.589, 3.33, 11.633], [3.863, 1.729, 10.122], [5.393, 2.407, 13.151], [8.352, 6.4, 8.043], [6.032, 5.204, 6.927], [10.206, 9.215, 9.184], [9.351, 3.282, 23.876], [1.845, 10.143, 23.257], [9.892, 0.218, 19.572], [1.556, 6.571, 19.491], [2.732, 4.29, 15.016], [0.756, 3.641, 19.76], [3.288, 8.543, 23.706], [5.643, 8.176, 17.755], [3.359, 2.734, 19.076], [10.176, 6.965, 15.908], [9.93, 8.626, 25.521], [6.045, 3.711, 22.572], [1.876, 1.548, 25.182], [3.057, 1.506, 23.519], [1.115, 6.877, 21.43], [4.902, 5.611, 22.665], [8.856, 5.053, 12.753], [4.105, 3.325, 23.672], [8.662, 1.364, 23.672], [0.399, 10.447, 21.331], [4.339, 10.497, 18.64], [6.786, 4.699, 24.417], [5.985, 10.35, 22.455], [2.349, 4.95, 21.56], [9.742, 6.976, 23.635], [7.188, 7.689, 25.447], [5.913, 6.563, 24.496], [1.99, 9.968, 20.173], [9.856, 10.118, 23.381], [1.48, 3.498, 23.383], [1.957, 8.594, 25.336], [6.618, 6.619, 20.421], [8.689, 3.331, 17.476], [0.602, 6.869, 25.096], [1.699, 6.758, 23.397], [9.664, 1.73, 21.79], [6.203, 9.695, 19.076], [10.188, 5.396, 21.77], [1.868, 4.974, 25.405], [6.099, 5.095, 19.229], [8.066, 8.51, 19.298], [8.637, 8.1, 16.509], [8.346, 7.528, 21.043], [8.281, 4.846, 19.368], [8.695, 5.186, 23.637], [7.877, 4.198, 22.056], [3.312, 0.895, 20.16], [9.256, 5.954, 14.557], [0.399, 3.435, 21.659], [2.999, 5.119, 23.697], [0.488, 3.331, 25.077], [4.255, 5.921, 19.647], [8.358, 8.486, 24.042], [9.872, 1.366, 25.364], [4.862, 7.166, 21.305], [10.317, 8.353, 21.147], [6.685, 0.562, 20.551], [7.355, 10.279, 24.04], [2.362, 4.82, 19.582], [9.892, 5.157, 25.417], [4.355, 1.118, 21.768], [5.372, 8.334, 23.259], [7.468, 6.792, 22.964], [7.782, 9.072, 21.98], [3.918, 6.71, 24.757], [4.283, 10.467, 23.944], [5.314, 3.712, 17.809], [7.561, 0.293, 17.982], [9.159, 9.637, 18.002], [6.762, 1.873, 22.963], [5.87, 3.651, 20.509], [0.664, 10.216, 24.97], [8.155, 2.139, 19.707], [5.249, 9.041, 20.776], [6.497, 7.186, 15.76], [0.647, 8.772, 17.321], [1.786, 1.693, 21.545], [7.245, 5.464, 17.317], [2.904, 5.332, 16.056], [3.946, 3.115, 17.691], [4.436, 8.833, 15.292], [3.01, 7.852, 21.758], [4.643, 5.136, 13.067], [1.754, 6.32, 16.262], [0.663, 9.708, 16.009], [10.021, 0.173, 16.283], [3.788, 2.115, 16.617], [8.59, 4.785, 17.832], [4.2, 6.106, 16.182], [2.919, 1.832, 14.366], [2.905, 4.392, 17.466], [2.033, 10.367, 15.929], [2.465, 6.347, 12.223], [0.445, 8.67, 14.892], [3.286, 8.539, 17.522], [9.788, 5.644, 17.444]]}, "structure_after_r2SCAN": {"cell_angstrom": [10.5, 10.5, 31.0], "elements": "O O Si Si Si O O O Si O O Si O O Si O Si O Si Si O O O O O Si O Si O O O O Si O Si Si O O Si O O O O Si O O O O O O Si O O Si O O O O O O Si O Si O Si Si O O O Si Si O O O O O O O Hf O O Hf O Hf O Hf Hf O Hf O Hf Hf O O Hf O O O Hf O O O O O O Hf O O Hf O O Hf O O Hf O Hf O Hf O Hf Hf Hf O Hf O Hf O O O Hf O O O O O O O O O Hf O O Hf Ac O Ac O O O P P O O O O P O O P O Ac O O O O Ac O", "tags": "111000111001100110111010000111100000001000100111101011110011111010111000221111211121221112211211222122211221112111112111122122111212121122111112111111111111111111111111", "positions_angstrom": [[3.93, 9.461, 10.624], [9.551, 0.802, 10.888], [1.158, 6.598, 11.437], [5.177, 0.056, 7.218], [10.236, 8.836, 7.604], [8.065, 0.122, 8.917], [2.525, 2.934, 12.478], [1.762, 0.302, 11.035], [6.307, 0.96, 12.744], [1.141, 4.42, 7.998], [4.697, 5.555, 6.037], [1.137, 3.28, 11.81], [7.909, 1.24, 12.903], [2.021, 5.082, 5.633], [1.091, 3.98, 6.431], [1.547, 8.262, 11.496], [4.526, 9.053, 13.708], [6.965, 6.523, 7.181], [9.073, 10.046, 10.021], [4.8, 4.793, 9.848], [1.241, 6.34, 9.834], [5.476, 10.496, 8.781], [8.195, 6.828, 9.587], [4.266, 1.364, 6.819], [8.49, 2.088, 7.188], [3.159, 6.142, 6.163], [2.283, 10.496, 5.847], [4.825, 0.277, 10.203], [0.53, 4.796, 11.896], [1.235, 2.695, 10.276], [4.766, 6.234, 10.645], [9.384, 10.019, 6.808], [2.674, 8.983, 6.361], [4.204, 9.258, 6.939], [2.622, 1.268, 6.831], [8.585, 3.684, 6.844], [8.774, 4.814, 8.025], [2.877, 6.382, 7.75], [2.23, 1.456, 9.956], [6.706, 0.15, 6.612], [2.934, 7.616, 5.479], [1.292, 8.655, 7.193], [0.041, 2.305, 12.732], [8.154, 0.487, 7.339], [1.854, 2.555, 6.253], [8.385, 9.002, 11.058], [3.213, 4.533, 9.563], [5.706, 10.199, 13.606], [5.563, 3.827, 10.933], [9.471, 7.399, 7.411], [5.738, 3.865, 12.575], [7.084, 4.106, 6.254], [7.621, 6.59, 12.112], [9.092, 1.91, 11.965], [6.05, 0.558, 11.203], [4.77, 7.709, 12.812], [10.009, 3.853, 5.998], [5.543, 4.683, 8.401], [3.148, 9.774, 13.073], [9.983, 6.868, 11.65], [8.52, 7.404, 11.061], [7.117, 4.289, 13.295], [2.56, 9.474, 11.511], [2.164, 1.002, 8.391], [4.181, 6.324, 12.167], [2.068, 5.464, 8.814], [8.678, 3.342, 11.391], [3.839, 1.574, 10.203], [5.44, 2.314, 13.101], [8.352, 6.4, 8.043], [6.032, 5.204, 6.927], [10.206, 9.215, 9.184], [9.312, 2.552, 23.744], [1.806, 9.413, 23.126], [9.847, -0.477, 19.431], [1.418, 5.829, 19.388], [2.393, 3.92, 14.921], [0.683, 2.918, 19.643], [3.248, 7.813, 23.574], [5.534, 7.56, 17.652], [3.23, 2.082, 18.844], [10.133, 6.396, 15.888], [9.89, 7.896, 25.389], [6.003, 2.986, 22.429], [1.836, 0.818, 25.051], [3.017, 0.776, 23.388], [1.049, 6.162, 21.319], [4.862, 4.886, 22.534], [8.853, 5.028, 12.546], [4.066, 2.595, 23.54], [8.623, 0.634, 23.54], [0.348, 9.734, 21.161], [4.334, 9.951, 18.551], [6.747, 3.969, 24.285], [5.946, 9.636, 22.322], [2.293, 4.223, 21.442], [9.702, 6.246, 23.503], [7.149, 6.959, 25.316], [5.874, 5.833, 24.364], [1.96, 9.322, 19.993], [9.817, 9.388, 23.249], [1.441, 2.768, 23.251], [1.917, 7.864, 25.204], [6.567, 5.913, 20.267], [8.563, 2.651, 17.245], [0.563, 6.139, 24.964], [1.66, 6.028, 23.266], [9.622, 0.998, 21.666], [6.135, 9.033, 18.97], [10.144, 4.672, 21.67], [1.829, 4.244, 25.274], [6.012, 4.401, 19.058], [8.012, 7.839, 19.176], [8.545, 7.448, 16.427], [8.285, 6.821, 20.882], [8.185, 4.134, 19.171], [8.656, 4.456, 23.505], [7.843, 3.46, 21.914], [3.243, 0.288, 20.03], [9.41, 5.443, 14.389], [0.342, 2.711, 21.544], [2.96, 4.389, 23.565], [0.448, 2.601, 24.945], [4.188, 5.202, 19.559], [8.319, 7.756, 23.911], [9.832, 0.636, 25.232], [4.824, 6.452, 21.172], [10.273, 7.654, 21.03], [6.675, -0.144, 20.471], [7.316, 9.549, 23.908], [2.285, 4.122, 19.469], [9.853, 4.427, 25.285], [4.308, 0.422, 21.636], [5.333, 7.604, 23.127], [7.423, 6.066, 22.833], [7.73, 8.336, 21.853], [3.878, 5.98, 24.626], [4.244, 9.737, 23.812], [5.206, 3.038, 17.609], [7.475, -0.362, 17.866], [9.051, 8.992, 17.867], [6.721, 1.16, 22.855], [5.824, 2.948, 20.347], [0.624, 9.486, 24.838], [8.104, 1.49, 19.575], [5.196, 8.334, 20.657], [6.367, 6.621, 15.555], [0.53, 8.213, 17.157], [1.741, 1.001, 21.436], [7.138, 4.811, 17.137], [2.77, 4.868, 15.992], [3.813, 2.509, 17.466], [4.466, 8.529, 15.21], [2.961, 7.121, 21.63], [4.737, 5.076, 13.07], [1.699, 5.898, 16.343], [0.5, 9.131, 15.83], [9.83, -0.438, 16.092], [3.547, 1.594, 16.336], [8.464, 4.097, 17.625], [4.1, 5.576, 16.008], [2.23, 1.522, 14.245], [2.839, 3.857, 17.332], [1.841, 9.841, 15.745], [2.572, 6.203, 12.226], [0.311, 8.082, 14.729], [3.209, 8.108, 17.316], [9.683, 4.943, 17.261]]}, "run_times": ["melt and quench of 2 cells with the learned potential PET-MAD, 64 runs (168 atoms): 2,144 to 7,727 s each on 4 vCPUs (AMD EPYC, Intel Xeon).", "r²SCAN relaxation, 127 runs (168 atoms): 392 to 2,006 s each on 16 vCPUs (AMD EPYC, Intel Xeon).", "HSE06 single point, 4 runs (168 atoms): 931 to 1,715 s each on 16 vCPUs (AMD EPYC, Intel Xeon)."]}